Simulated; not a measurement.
{"formula": "Sr2CaWO6", "space_group": "I4/m", "property": "relaxed structure and formation energy", "method": {"name": "r²SCAN", "program": "dft", "known_error": "On oxides and halides in our tests, it missed measured formation enthalpies by 0.07 eV per atom and volumes by 1% on average. Its competing phases and elements may have used one too. Put on one zero, their energies agreed within 0.13 meV per atom in nine of ten, but about one magnetic run in fifty ended in another state."}, "notes": ["A learned potential took the relaxation's first steps, and DFT finished it. No distortion of lower symmetry was looked for, except any that an order of spins or orbitals brings, so the crystal may be unstable against one.", "The values with spin–orbit coupling rest on a further run, with no atom moved. All the others leave it out.", "The hull is built from a list of measured and predicted phases of these elements, in the same method. Most of those were relaxed by a learned potential and then loosely by DFT, which in a few left the potential's cell as it was.", "In our tests the cohesive energies of 22 transition metals missed by 0.4 eV per atom on average, and a compound carries its elements' errors in proportion.", "A label such as O1 counts that element's sites, in the structure's order.", "The formation energy is relative to fcc Sr (ferromagnetic in r²SCAN, unlike the real metal; the moments lower it by about 8 meV per atom), fcc Ca, bcc W and O₂ molecules.", "A real form can lie above another if it is made at high pressure or temperature. DFT can also misrank two forms, as r²SCAN puts rutile above anatase, and hcp Co above bcc.", "In a wide-gap oxide of Ti, V, Nb, Ta, Mo or W, the gap in r²SCAN is typically 0 to 15% below the measured edge of absorption, by our tests."], "caution": "Some of these results are doubtful; see the notes after them.", "structure": {"cell": {"a": 5.754, "c": 8.355}, "sites": [["Sr", "4d", 0, 0.5, 0.25], ["Ca", "2a", 0, 0, 0], ["W", "2b", 0, 0, 0.5], ["O", "4e", 0, 0, 0.2694], ["O", "8h", 0.2091, 0.3366, 0]], "relaxed_in": "r²SCAN", "before_relaxation": {"source": "a calculated one from the Materials Project", "space_group": "I4/m", "cell": {"a": 5.834, "c": 8.449}, "sites": [["Sr", "4d", 0, 0.5, 0.25], ["Ca", "2a", 0, 0, 0], ["W", "2b", 0, 0, 0.5], ["O", "4e", 0, 0, 0.2686], ["O", "8h", 0.2065, 0.3379, 0]]}}, "values": {"formation_energy_eV_per_atom": -3.042, "energy_above_hull_meV_per_atom": 17, "cohesive_energy_eV_per_atom": 6.11, "band_gap_eV": 3.51, "gap_is_direct": false, "least_direct_gap_eV": 3.57, "density_g_per_cm3": 5.94, "volume_Å3_per_atom": 13.83, "magnetic_order": "none", "formation_energy_with_spin_orbit_eV_per_atom": -3.036, "band_gap_with_spin_orbit_eV": 3.48, "least_direct_gap_with_spin_orbit_eV": 3.55, "dimensions_of_bonding": 3, "is_polar": false, "nearest_neighbours_Å": {"W–O": 1.92, "Ca–O": 2.25, "Sr–O": 2.59}, "neighbours": {"Sr": "12 O (4 at 2.59, 4 at 2.88 and 4 at 3.30 Å) [distorted SrO₁₂ cuboctahedron]", "Ca": "6 O (2 at 2.25 and 4 at 2.28 Å) [CaO₆ octahedron]", "W": "6 O (4 at 1.92 and 2 at 1.93 Å) [WO₆ octahedron]", "O1": "1 W at 1.93 Å, 1 Ca at 2.25 Å and 4 Sr at 2.88 Å", "O2": "1 W at 1.92 Å, 1 Ca at 2.28 Å and 4 Sr (2 at 2.59 and 2 at 3.30 Å)"}, "shortest_distances_of_other_pairs_Å": {"Sr–Ca": 3.56, "Sr–W": 3.56}, "lowest_mixture_of_other_formulas": [{"formula": "Sr3WO6", "space_group": "P1", "share_of_atoms": 0.667, "formation_energy_eV_per_atom": -2.994, "structure_is_from": "the Materials Project"}, {"formula": "Ca3WO6", "space_group": "R-3", "share_of_atoms": 0.333, "formation_energy_eV_per_atom": -3.067, "structure_is_from": "the Materials Project"}], "energy_above_that_mixture_meV_per_atom": -23}, "measured": ["Measured on Sr2CaWO6 (P21/c): band gap 3.6 eV (powder, diffuse reflectance).", "Measured on Sr2CaWO6 (double perovskite, P21/c): band gap 3.51 eV (powder, optical gap quoted from earlier work).", "Measured on Sr2CaWO6 (P21/c): optical gap 3.6 eV (at room temperature, from the onset of optical absorption).", "Measured on Sr2CaWO6 (P21/c): volume 13.84 Å³/atom (293 K, diffraction)."], "notes_on_the_results": {"notes": ["The crystal lies 17 meV per atom above another structure of this formula, a measured one (COD 2104688) in space group P2_1/c. That structure has a formation energy of −3.058 eV per atom and 13.9 Å³ per atom, and is listed with 20 atoms in its primitive cell. On its own mesh of k-points, that structure's gap is 3.6 eV in r²SCAN.", "The Ca₃WO₆ in the mixture lies 8 meV per atom below a measured form, which is in space group P2_1/c (COD 1563081).", "The relaxed crystal is itself among the listed phases, one from the Materials Project, and the Materials Project or the COD lists a sample in its space group.", "No moments survive from a start with parallel spins.", "The band gap is indirect, from a point near k = (0.1, 0.43, 0.33) to the zone-boundary point k = (0.5, 0.5, 0). The least direct gap lies at the zone-boundary point k = (0.5, 0.5, 0). Here k is in the reciprocal axes of the conventional cell."]}, "run_times": {"relaxation_and_ground_state": ["r²SCAN single point, 3 runs (10 atoms): from 6 s (4×4×4 k-mesh) to 10 s (300 k-points) on 4 vCPUs (AMD EPYC), summing to 24 s.", "r²SCAN relaxation (10 atoms, 4×4×4 k-mesh, 5 steps): 6 s on 4 vCPUs (AMD EPYC).", "r²SCAN single point with band energies, 3 runs (10 atoms, 4×4×4 k-mesh): from 6 s (bands at 30 k-points) to 7 s (bands at 38 k-points) on 4 vCPUs (AMD EPYC), summing to 20 s.", "r²SCAN+SOC single point with band energies (10 atoms, 4×4×4 k-mesh, bands at 10 k-points): 13 s on 4 vCPUs (AMD EPYC).", "Together these used 4.2 vCPU-minutes."]}}